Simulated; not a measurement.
{"material": "amorphous SiO₂/largely crystalline HfO₂ with an oxide layer of 75% Ga and 25% Sm", "family": "dipole layers between amorphous silica and largely crystalline hafnia", "design": {"dopant": "Ga", "codopant": "Sm", "share": 25}, "added_cations_1e14_per_cm2": {"Ga": 5.44, "Sm": 1.81}, "method": "Learned potentials made this structure. NEP89 quenched the two films, and PET-MAD relaxed them, and then, with every mass set to 25 u, melted the middle of the stack at 5000 K, held it at 3200 K for 4.5 ps, cooled it to 1400 K in 9 ps and then to 100 K, and relaxed it. r²SCAN in our DFT code at 500 eV (PAW, Γ point, dipole correction) then relaxed it for up to 12 steps, towards 0.12 eV/Å. Atoms tagged 0 stayed where the potentials put them, and those tagged 2 moved as one body. The undoped stacks' and crystalline oxides' values were calculated beforehand in our DFT code, with the same PAW files. A threshold shift is the vacuum step of a blank, which is the same stack with a layer of HfO₂, less this stack's. The learned potential is poor for open 4f shells, so it melted Y in place of Sm, and only the DFT relaxation tells the two apart. There Sm is trivalent, with its 4f electrons held in the core, so their levels are left out of the gap.", "check_against_measurements": "This method missed its check: for six elements, differences between mean shifts were 0.32 V off, where 0.25 was allowed and predicting no change gives 0.44. That supports a large change's direction, and not its size. The other quantities are unchecked. No measured shift was compared for Ga. No measured shift was compared for Sm.", "limits": "There is no silicon channel, gate metal or fixed charge, and the layer was put at the interface by hand. The potentials have no explicit long-range electrostatics. PET-MAD's energies favour large dipoles more than r²SCAN's do, so it probably exaggerates differences between layers. The slab's free faces can set its gap. The melt's height is fixed by an assumed volume for each oxide, which the added thickness mostly repeats.", "note": "This is one small glass. Its step scatters from glass to glass by 0.6 to 1.2 V, depending on the layer, so only the mean of many is a prediction. A state's shares are as our DFT code divides it among the atoms, and another division would give other shares.", "caution": "Some of these results are doubtful; see the notes after them.", "zero_of_the_shifts": "The blank only adds HfO₂ to HfO₂, which should shift nothing, yet its vacuum step lies 0.26 ± 0.05 V from that of the stack with no layer, for an unknown cause. So the zero of these shifts is unsure by about that much, and those from the blank were mostly more negative than the measured ones. This layer's mean shift is negative from the blank and positive from the stack with no layer, so the calculation doesn't show which way it moves a threshold.", "threshold_shift_of_all_cells_V": {"mean": -0.118, "standard_error": 0.086, "cells": 127, "mean_from_the_stack_with_no_layer": 0.145}, "r2SCAN": {"vacuum_step_hafnia_less_silica_eV": -1.693, "slab_gap_eV": 4.162, "highest_filled_state_shares": {"Si": 0.0, "O": 0.95, "Hf": 0.05, "Ga": 0.0, "Sm": 0.0}, "lowest_empty_state_shares": {"Si": 0.02, "O": 0.51, "Hf": 0.27, "Ga": 0.16, "Sm": 0.04}, "threshold_shift_V": -0.24, "largest_force_left_eV_per_angstrom": 0.046, "dopants": {"Ga": {"effective_coordination_number": 4.13, "oxygen_bond_angstrom": 1.866, "share_of_its_oxygens_on_Si": 0.32, "share_of_its_oxygens_on_Hf": 0.64}, "Sm": {"effective_coordination_number": 5.22, "oxygen_bond_angstrom": 2.336, "share_of_its_oxygens_on_Si": 0.38, "share_of_its_oxygens_on_Hf": 0.77}}, "Si_O_Si_bridges": 38, "oxygens_on_one_Si": 20, "O_O_bonds": 0}, "structure_from_the_learned_potentials": {"cell_angstrom": [10.5, 10.5, 29.0], "elements": "Si O O O O Si Si O O O Si O Si O O Si Si O Si Si O O O O O O O Si O O Si O O O O O O O Si O Si Si O O Si O Si O O O O Si O O O O Si O O O Si O O Si O O Si O O Si Si Si O Hf Hf O O O O O O O O Hf O Hf O O O O O Hf O Hf O Hf O O O O O Hf Hf O O Hf Hf O O O O O Hf Hf O O O O Hf Hf O O O O Hf Hf O O O O Hf Hf O O Hf Hf O Hf Hf O O O Hf O Ga Ga O O O Ga O Ga O O O O Ga O Ga O Sm Sm O O", "tags": "00000101101101110010101010110010110000110110010101101101111000011010010022122212111111222121212112212111221211122211112212211211122222211221221111111111111111111111", "positions_angstrom": [[2.89, 8.423, 5.876], [7.888, 6.806, 6.224], [8.286, 2.009, 7.202], [9.665, 8.575, 5.728], [4.387, 8.602, 5.3], [6.79, 1.985, 17.032], [6.776, 9.222, 8.757], [4.329, 3.966, 9.351], [6.274, 5.864, 13.011], [8.072, 8.752, 7.893], [10.27, 8.36, 16.478], [1.866, 8.007, 10.025], [1.938, 3.24, 6.942], [9.207, 10.065, 10.223], [2.364, 0.363, 12.849], [8.138, 6.555, 9.592], [1.843, 8.073, 8.417], [3.144, 2.26, 6.463], [9.191, 8.762, 11.189], [1.388, 6.0, 6.417], [5.906, 2.34, 10.692], [4.971, 0.527, 5.71], [1.309, 8.129, 16.855], [1.742, 9.541, 5.518], [7.404, 3.529, 12.543], [8.966, 5.626, 8.412], [9.324, 7.438, 10.287], [7.544, 5.2, 12.31], [0.643, 9.047, 7.875], [0.4, 2.81, 6.638], [9.762, 1.087, 10.217], [2.182, 4.626, 6.18], [0.996, 6.288, 12.179], [8.838, 5.432, 13.3], [7.006, 9.18, 5.465], [5.868, 2.868, 6.155], [1.496, 6.551, 7.949], [10.315, 5.756, 6.12], [6.684, 10.002, 11.654], [6.549, 10.186, 10.008], [8.16, 8.385, 6.299], [7.315, 2.273, 11.481], [1.968, 8.783, 14.344], [10.125, 0.452, 6.248], [8.85, 5.644, 6.788], [2.703, 2.885, 10.99], [0.329, 9.528, 6.338], [3.305, 7.5, 12.007], [4.987, 1.571, 8.214], [7.299, 0.874, 12.297], [6.826, 7.574, 9.416], [9.874, 1.693, 7.22], [0.266, 1.146, 11.478], [4.269, 4.826, 14.805], [2.157, 7.042, 5.44], [8.579, 2.198, 10.465], [2.978, 4.562, 15.728], [2.537, 5.482, 10.313], [10.343, 8.86, 12.286], [5.635, 9.435, 7.63], [4.702, 1.822, 6.621], [6.578, 3.609, 8.516], [3.113, 8.473, 7.492], [2.129, 6.798, 11.136], [9.783, 9.501, 17.61], [1.97, 3.516, 8.527], [2.804, 3.973, 9.834], [10.328, 1.296, 8.704], [8.047, 4.34, 6.324], [5.406, 2.802, 9.233], [7.188, 3.207, 7.046], [5.518, 9.542, 6.017], [3.52, 2.169, 21.872], [0.02, 0.699, 23.265], [3.083, 8.752, 16.224], [7.016, 2.168, 21.877], [5.265, 4.656, 23.642], [5.271, 7.097, 23.693], [10.465, 4.629, 18.435], [5.272, 9.906, 23.638], [10.315, 1.159, 14.557], [2.49, 5.96, 19.571], [6.756, 8.667, 17.782], [3.286, 0.372, 19.614], [1.955, 8.581, 20.113], [6.775, 9.826, 19.398], [0.017, 4.696, 21.685], [0.014, 7.42, 21.88], [0.025, 9.948, 21.681], [2.45, 2.936, 15.646], [1.772, 9.903, 23.636], [3.622, 7.596, 19.281], [3.517, 4.697, 21.686], [3.565, 4.193, 19.227], [0.018, 2.171, 21.879], [6.969, 4.301, 19.521], [10.407, 7.105, 19.281], [3.518, 7.418, 21.882], [8.766, 4.656, 23.641], [5.296, 8.422, 20.052], [7.022, 7.416, 21.874], [0.622, 10.038, 13.599], [6.167, 6.839, 17.583], [3.37, 9.471, 18.243], [1.772, 1.844, 23.688], [3.521, 0.698, 23.263], [0.402, 5.164, 13.692], [8.764, 7.1, 23.7], [3.185, 2.082, 18.475], [5.258, 9.751, 12.295], [9.439, 6.989, 16.434], [3.524, 9.942, 21.682], [7.018, 5.95, 23.269], [8.766, 3.286, 22.167], [5.262, 3.361, 20.035], [10.459, 1.863, 17.006], [3.072, 0.164, 15.865], [7.771, 1.961, 15.669], [7.017, 0.701, 23.268], [8.768, 8.536, 22.165], [1.078, 0.525, 19.432], [1.766, 4.652, 23.641], [8.772, 9.909, 23.633], [7.749, 5.937, 18.579], [3.61, 9.063, 13.082], [1.767, 8.534, 22.165], [5.256, 0.568, 19.604], [8.665, 9.128, 20.067], [4.176, 7.335, 17.313], [5.266, 1.849, 23.695], [5.267, 3.288, 22.167], [5.271, 8.534, 22.166], [1.762, 7.095, 23.694], [7.018, 9.946, 21.684], [0.013, 5.948, 23.27], [9.21, 0.578, 16.271], [7.033, 3.496, 17.599], [1.769, 3.286, 22.165], [3.515, 5.948, 23.272], [1.732, 3.562, 20.088], [8.766, 1.849, 23.694], [7.019, 4.694, 21.686], [0.088, 9.243, 19.53], [8.629, 3.274, 20.045], [0.744, 5.485, 19.918], [3.514, 1.704, 16.684], [1.755, 5.463, 15.147], [7.74, 8.808, 11.955], [9.867, 9.305, 15.2], [5.265, 6.318, 14.464], [7.609, 0.816, 17.876], [1.723, 2.026, 12.159], [1.03, 3.318, 13.337], [4.454, 8.011, 14.644], [5.186, 5.748, 19.096], [7.713, 5.461, 10.741], [9.492, 6.113, 18.022], [3.347, 4.586, 17.299], [0.598, 2.688, 15.285], [9.886, 4.092, 15.298], [7.805, 4.214, 15.112], [0.048, 2.503, 19.135], [5.31, 1.788, 16.528], [6.58, 6.035, 15.801]]}, "structure_after_r2SCAN": {"cell_angstrom": [10.5, 10.5, 29.0], "elements": "Si O O O O Si Si O O O Si O Si O O Si Si O Si Si O O O O O O O Si O O Si O O O O O O O Si O Si Si O O Si O Si O O O O Si O O O O Si O O O Si O O Si O O Si O O Si Si Si O Hf Hf O O O O O O O O Hf O Hf O O O O O Hf O Hf O Hf O O O O O Hf Hf O O Hf Hf O O O O O Hf Hf O O O O Hf Hf O O O O Hf Hf O O O O Hf Hf O O Hf Hf O Hf Hf O O O Hf O Ga Ga O O O Ga O Ga O O O O Ga O Ga O Sm Sm O O", "tags": "00000101101101110010101010110010110000110110010101101101111000011010010022122212111111222121212112212111221211122211112212211211122222211221221111111111111111111111", "positions_angstrom": [[2.89, 8.423, 5.876], [7.888, 6.806, 6.224], [8.286, 2.009, 7.202], [9.665, 8.575, 5.728], [4.387, 8.602, 5.3], [6.81, 1.932, 16.986], [6.776, 9.222, 8.757], [4.341, 3.965, 9.34], [6.345, 5.765, 13.079], [8.072, 8.752, 7.893], [10.272, 8.344, 16.407], [1.872, 8.015, 10.023], [1.938, 3.24, 6.942], [9.215, 10.046, 10.207], [2.401, 0.346, 12.799], [8.122, 6.557, 9.568], [1.843, 8.073, 8.417], [3.144, 2.26, 6.463], [9.206, 8.74, 11.167], [1.388, 6.0, 6.417], [5.922, 2.328, 10.683], [4.971, 0.527, 5.71], [1.308, 8.148, 16.829], [1.742, 9.541, 5.518], [7.461, 3.515, 12.496], [8.966, 5.626, 8.412], [9.321, 7.411, 10.273], [7.586, 5.188, 12.255], [0.643, 9.047, 7.875], [0.4, 2.81, 6.638], [9.771, 1.066, 10.206], [2.182, 4.626, 6.18], [1.072, 6.291, 12.18], [8.908, 5.45, 13.177], [7.006, 9.18, 5.465], [5.868, 2.868, 6.155], [1.496, 6.551, 7.949], [10.315, 5.756, 6.12], [6.716, 9.995, 11.648], [6.563, 10.188, 10.007], [8.16, 8.385, 6.299], [7.34, 2.256, 11.453], [1.989, 8.76, 14.298], [10.125, 0.452, 6.248], [8.85, 5.644, 6.788], [2.718, 2.894, 10.98], [0.329, 9.528, 6.338], [3.377, 7.511, 11.956], [4.987, 1.571, 8.214], [7.339, 0.867, 12.282], [6.818, 7.588, 9.413], [9.874, 1.693, 7.22], [0.284, 1.121, 11.46], [4.243, 4.802, 14.701], [2.157, 7.042, 5.44], [8.597, 2.185, 10.436], [2.984, 4.534, 15.668], [2.567, 5.494, 10.281], [10.376, 8.826, 12.242], [5.635, 9.435, 7.63], [4.702, 1.822, 6.621], [6.578, 3.609, 8.516], [3.113, 8.473, 7.492], [2.178, 6.804, 11.117], [9.771, 9.476, 17.536], [1.97, 3.516, 8.527], [2.818, 3.979, 9.821], [10.328, 1.296, 8.704], [8.047, 4.34, 6.324], [5.41, 2.798, 9.23], [7.188, 3.207, 7.046], [5.518, 9.542, 6.017], [3.558, 2.172, 21.807], [0.057, 0.701, 23.2], [3.097, 8.732, 16.184], [7.053, 2.171, 21.812], [5.302, 4.659, 23.577], [5.308, 7.1, 23.628], [10.516, 4.601, 18.331], [5.309, 9.908, 23.573], [10.338, 1.135, 14.471], [2.517, 5.925, 19.475], [6.786, 8.662, 17.712], [3.336, 0.359, 19.547], [1.984, 8.527, 20.055], [6.822, 9.812, 19.326], [0.054, 4.699, 21.62], [0.052, 7.423, 21.815], [0.063, 9.95, 21.616], [2.452, 2.915, 15.592], [1.81, 9.906, 23.571], [3.647, 7.574, 19.247], [3.555, 4.7, 21.622], [3.607, 4.164, 19.148], [0.055, 2.174, 21.814], [6.989, 4.29, 19.457], [10.415, 7.057, 19.202], [3.556, 7.42, 21.817], [8.803, 4.659, 23.576], [5.34, 8.404, 19.99], [7.06, 7.419, 21.809], [0.651, 10.017, 13.537], [6.17, 6.84, 17.556], [3.409, 9.449, 18.188], [1.81, 1.847, 23.624], [3.558, 0.701, 23.198], [0.425, 5.158, 13.657], [8.802, 7.103, 23.635], [3.201, 2.056, 18.401], [5.297, 9.759, 12.306], [9.461, 6.962, 16.344], [3.562, 9.945, 21.617], [7.056, 5.953, 23.204], [8.804, 3.289, 22.102], [5.294, 3.34, 19.975], [10.483, 1.81, 16.897], [3.094, 0.136, 15.787], [7.769, 1.896, 15.61], [7.055, 0.703, 23.203], [8.805, 8.539, 22.1], [1.143, 0.431, 19.347], [1.803, 4.655, 23.576], [8.81, 9.912, 23.568], [7.775, 5.904, 18.493], [3.638, 9.069, 13.053], [1.805, 8.536, 22.1], [5.306, 0.548, 19.521], [8.708, 9.106, 20.001], [4.184, 7.313, 17.275], [5.303, 1.852, 23.63], [5.305, 3.291, 22.102], [5.309, 8.537, 22.101], [1.799, 7.098, 23.63], [7.056, 9.949, 21.619], [0.051, 5.951, 23.205], [9.219, 0.538, 16.177], [7.047, 3.444, 17.55], [1.806, 3.289, 22.1], [3.553, 5.951, 23.207], [1.782, 3.546, 20.027], [8.804, 1.852, 23.629], [7.057, 4.697, 21.621], [0.125, 9.178, 19.438], [8.634, 3.28, 20.0], [0.778, 5.452, 19.824], [3.529, 1.677, 16.605], [1.749, 5.448, 15.145], [7.762, 8.794, 11.945], [9.886, 9.276, 15.118], [5.237, 6.308, 14.431], [7.661, 0.791, 17.836], [1.743, 2.007, 12.13], [1.054, 3.319, 13.286], [4.474, 8.007, 14.611], [5.205, 5.729, 19.064], [7.655, 5.456, 10.688], [9.519, 6.063, 17.919], [3.422, 4.555, 17.22], [0.595, 2.672, 15.212], [9.878, 4.068, 15.222], [7.724, 4.195, 15.018], [0.054, 2.431, 19.075], [5.33, 1.73, 16.486], [6.523, 6.042, 15.787]]}, "notes_on_the_results": {"known_limit": "Where our DFT code holds a lanthanide's 4f shell in the core, it uses pslibrary's PAW files with an added f projector. That projector was set by agreement with VASP, so a repeat in VASP isn't wholly independent. "}, "run_times": ["melt and quench of 2 cells with the learned potential PET-MAD, 64 runs (164 atoms): 2,119 to 5,181 s each on 4 vCPUs (AMD EPYC, Intel Xeon).", "r²SCAN relaxation in our DFT code, 128 runs (164 atoms): 123 to 855 s each on 16 vCPUs (AMD EPYC, Intel Xeon).", "HSE06 single point in our DFT code, 4 runs (164 atoms): 440 to 937 s each on 16 vCPUs (AMD EPYC, Intel Xeon)."]}